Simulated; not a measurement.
{"material": "amorphous SiO₂/largely crystalline HfO₂ with an oxide layer of Th, at 10.9×10¹⁴ cations/cm²", "family": "thinner and thicker dipole layers between amorphous silica and largely crystalline hafnia", "design": {"dopant": "Th", "codopant": null, "share": 50, "cations": 12}, "added_cations_1e14_per_cm2": {"Th": 10.88}, "method": "Learned potentials made this structure. NEP89 quenched the two films, and PET-MAD relaxed them, and then, with every mass set to 25 u, melted the middle of the stack at 5000 K, held it at 3200 K for 4.5 ps, cooled it to 1400 K in 9 ps and then to 100 K, and relaxed it. r²SCAN at 500 eV (PAW, Γ point, dipole correction) then relaxed it for up to 12 steps, towards 0.12 eV/Å. Atoms tagged 0 stayed where the potentials put them, and those tagged 2 moved as one body. The undoped stacks' and crystalline oxides' values were calculated beforehand in the DFT code, with the same PAW files. A threshold shift is the vacuum step of a blank, which is the same stack with a layer of HfO₂, less this stack's. The blank's layer has as many cations as this one. What HSE06 adds to the blank is taken from a blank with eight. No cell was tested for whether bonds still join the silica to the hafnia.", "check_against_measurements": "At this dose the method failed its check. With La, Al and Y, mean shifts from the blank were 0.37 V off, where predicting no shift gives 0.29, though the three came out in the measured order. From the stack with no layer, which wasn't the check's zero, they were 0.20 V off. The measured values were interpolated or scaled from other doses, and the other elements and quantities are unchecked at this one. No measured shift was compared for Th.", "limits": "There is no silicon channel, gate metal or fixed charge, and the layer was put at the interface by hand. The potentials have no explicit long-range electrostatics. PET-MAD's energies favour large dipoles more than r²SCAN's do, so it probably exaggerates differences between layers. The slab's free faces can set its gap. The melt's height is fixed by an assumed volume for each oxide, which the added thickness mostly repeats.", "note": "This is one small glass. Its step scatters from glass to glass by 0.6 to 1.2 V, depending on the layer, so only the mean of many is a prediction. A state's shares are as the DFT code divides it among the atoms, and another division would give other shares.", "zero_of_the_shifts": "The blank only adds HfO₂ to HfO₂, which should shift nothing, yet its vacuum step lies 0.41 ± 0.05 V from that of the stack with no layer, for an unknown cause. So the zero of these shifts is unsure by about that much, and those from the blank were mostly more negative than the measured ones.", "threshold_shift_of_all_cells_V": {"mean": -0.515, "standard_error": 0.069, "cells": 127, "mean_from_the_stack_with_no_layer": -0.105}, "r2SCAN": {"vacuum_step_hafnia_less_silica_eV": -0.452, "slab_gap_eV": 4.018, "highest_filled_state_shares": {"Si": 0.0, "O": 0.96, "Hf": 0.04, "Th": 0.0}, "lowest_empty_state_shares": {"Si": 0.05, "O": 0.45, "Hf": 0.04, "Th": 0.46}, "threshold_shift_V": -1.541, "largest_force_left_eV_per_angstrom": 0.107, "dopants": {"Th": {"effective_coordination_number": 5.95, "oxygen_bond_angstrom": 2.35, "share_of_its_oxygens_on_Si": 0.43, "share_of_its_oxygens_on_Hf": 0.52}}, "Si_O_Si_bridges": 38, "oxygens_on_one_Si": 20, "O_O_bonds": 0}, "structure_from_the_learned_potentials": {"cell_angstrom": [10.5, 10.5, 31.0], "elements": "Si Si Si O O Si O Si O O O O O Si O Si O Si O O O Si O O Si O O O O O Si Si Si O Si Si O Si O O O O Si O Si O O O O O Si Si O O O Si Si O O O Si O O Si O O O O O O O O O O Hf O Hf Hf Hf O O Hf O O O O O O Hf Hf O Hf Hf O O Hf Hf O O Hf Hf Hf O O O Hf O Hf O Hf Hf O O O O O Hf O O Hf O O O O O O O O O O Hf O O O O O Hf O O Hf O O O Hf O O O Th O Th O O Th O O Th O Th Th O O O O O Th O O O O O Th Th Th O O O O O Th Th", "tags": "011111111000010101011101111100100011001111100111110000000001000010010111211122221121122112212122121221212111221211121122111121211211222121222221111111111111111111111111111111111111", "positions_angstrom": [[6.223, 4.49, 6.383], [5.44, 4.496, 9.248], [9.197, 2.026, 10.457], [1.699, 9.408, 13.744], [8.233, 0.068, 18.461], [2.579, 5.32, 9.67], [1.119, 4.867, 9.076], [9.949, 3.097, 15.084], [1.228, 6.195, 13.342], [4.187, 0.811, 5.733], [7.568, 8.087, 5.835], [6.368, 3.982, 7.911], [7.666, 4.291, 5.636], [4.089, 9.521, 10.98], [9.73, 7.758, 7.316], [3.156, 10.232, 13.695], [4.166, 2.169, 7.927], [7.315, 0.935, 12.073], [9.373, 4.705, 7.57], [10.342, 1.16, 11.186], [4.208, 9.638, 12.596], [4.178, 8.65, 16.094], [4.89, 8.663, 6.188], [2.871, 7.662, 15.978], [9.116, 7.586, 11.592], [6.082, 5.875, 9.886], [7.72, 7.778, 10.725], [7.149, 0.021, 10.721], [3.679, 10.112, 8.026], [10.27, 10.38, 7.043], [7.522, 0.196, 9.119], [9.988, 9.17, 8.057], [6.169, 7.696, 6.644], [6.127, 0.39, 8.208], [6.361, 7.464, 9.849], [4.115, 3.296, 15.726], [9.416, 6.224, 5.286], [9.2, 7.764, 5.781], [9.792, 3.489, 10.022], [2.627, 4.61, 11.149], [5.685, 3.384, 16.43], [2.289, 6.917, 9.812], [1.434, 8.28, 10.024], [8.571, 9.499, 8.734], [10.389, 3.931, 8.582], [2.503, 9.23, 10.772], [8.492, 1.508, 9.087], [8.045, 2.306, 11.556], [3.895, 4.992, 8.792], [5.118, 8.369, 10.467], [9.216, 4.729, 5.94], [3.746, 9.859, 6.406], [6.428, 7.874, 8.267], [5.076, 3.48, 5.778], [2.205, 9.547, 5.866], [0.645, 10.102, 5.71], [0.906, 2.618, 6.041], [0.977, 9.071, 8.677], [0.717, 1.18, 5.238], [5.263, 3.432, 10.433], [3.995, 2.358, 6.307], [5.842, 6.102, 6.345], [2.51, 2.918, 5.915], [4.596, 0.791, 8.689], [4.382, 0.511, 10.286], [0.59, 2.769, 7.661], [10.373, 3.712, 5.364], [0.02, 8.04, 10.807], [10.183, 8.895, 5.015], [3.576, 4.246, 14.527], [9.832, 9.58, 15.625], [3.068, 3.223, 17.002], [9.732, 4.774, 24.163], [9.269, 2.962, 17.821], [9.78, 9.429, 17.797], [7.046, 0.56, 15.876], [0.983, 0.639, 24.456], [6.232, 8.547, 25.553], [2.728, 3.301, 25.555], [6.232, 10.021, 24.164], [0.95, 8.655, 21.973], [9.698, 2.334, 21.915], [6.231, 2.049, 23.97], [0.936, 6.133, 22.287], [6.249, 6.166, 20.341], [4.48, 2.004, 25.928], [0.982, 2.009, 25.928], [4.423, 3.314, 21.388], [6.202, 2.256, 21.81], [9.731, 3.303, 25.555], [2.733, 10.024, 24.169], [9.736, 7.504, 21.828], [6.228, 3.299, 25.555], [9.696, 3.683, 20.337], [0.982, 7.257, 25.929], [9.735, 8.552, 25.557], [8.092, 10.139, 20.606], [2.732, 2.051, 23.97], [6.45, 8.776, 19.922], [4.481, 0.637, 24.455], [4.479, 5.886, 24.448], [7.954, 4.903, 20.58], [6.235, 7.297, 23.966], [9.779, 8.896, 19.91], [7.977, 2.004, 25.926], [2.791, 7.429, 21.833], [4.465, 6.286, 22.395], [2.702, 2.213, 21.837], [7.982, 7.254, 25.922], [0.981, 5.89, 24.452], [6.133, 7.476, 21.846], [0.978, 4.451, 25.982], [7.996, 6.122, 22.287], [9.757, 0.912, 20.499], [7.88, 3.435, 22.067], [4.48, 4.445, 25.976], [0.886, 4.846, 20.62], [1.006, 0.868, 22.319], [9.738, 2.053, 23.972], [2.732, 8.55, 25.555], [8.017, 8.635, 21.962], [8.13, 8.132, 17.281], [4.863, 1.678, 18.57], [7.988, 0.885, 22.329], [7.98, 4.447, 25.978], [9.156, 6.796, 15.277], [9.734, 10.024, 24.168], [9.694, 6.184, 20.281], [4.518, 1.979, 14.823], [6.231, 4.771, 24.163], [0.938, 10.154, 20.58], [8.349, 3.117, 15.24], [4.483, 7.252, 25.922], [2.73, 7.301, 23.968], [9.742, 7.303, 23.969], [4.51, 0.948, 22.259], [7.98, 5.886, 24.451], [4.379, 5.918, 18.081], [2.728, 4.773, 24.166], [7.981, 0.636, 24.455], [4.484, 9.694, 25.98], [7.98, 9.696, 25.981], [0.984, 9.699, 25.985], [6.572, 2.265, 14.696], [1.026, 3.417, 22.112], [7.672, 5.405, 18.409], [0.386, 7.67, 17.347], [0.465, 4.735, 12.082], [0.743, 0.207, 18.338], [2.433, 7.078, 18.276], [2.532, 1.165, 13.213], [6.102, 3.784, 13.474], [9.491, 5.694, 17.257], [4.448, 8.67, 21.638], [2.176, 3.287, 19.839], [4.321, 3.845, 19.129], [8.271, 0.36, 13.286], [0.921, 2.575, 17.812], [0.169, 0.627, 13.373], [2.598, 0.836, 20.336], [4.272, 8.868, 17.76], [6.599, 3.426, 19.843], [9.276, 5.99, 11.781], [0.946, 5.093, 18.422], [0.659, 7.633, 14.816], [0.203, 1.717, 15.553], [9.202, 8.387, 13.023], [0.204, 4.283, 15.881], [6.514, 0.9, 20.3], [2.444, 8.684, 19.915], [7.745, 9.014, 15.034], [7.171, 1.992, 17.998], [4.488, 10.222, 19.878], [10.343, 3.042, 13.47], [3.856, 9.92, 15.138], [5.68, 8.069, 15.807], [5.961, 1.276, 12.85], [2.633, 6.031, 20.329], [6.267, 7.231, 18.22], [4.334, 3.178, 12.561]]}, "structure_after_r2SCAN": {"cell_angstrom": [10.5, 10.5, 31.0], "elements": "Si Si Si O O Si O Si O O O O O Si O Si O Si O O O Si O O Si O O O O O Si Si Si O Si Si O Si O O O O Si O Si O O O O O Si Si O O O Si Si O O O Si O O Si O O O O O O O O O O Hf O Hf Hf Hf O O Hf O O O O O O Hf Hf O Hf Hf O O Hf Hf O O Hf Hf Hf O O O Hf O Hf O Hf Hf O O O O O Hf O O Hf O O O O O O O O O O Hf O O O O O Hf O O Hf O O O Hf O O O Th O Th O O Th O O Th O Th Th O O O O O Th O O O O O Th Th Th O O O O O Th Th", "tags": "011111111000010101011101111100100011001111100111110000000001000010010111211122221121122112212122121221212111221211121122111121211211222121222221111111111111111111111111111111111111", "positions_angstrom": [[6.223, 4.49, 6.383], [5.425, 4.479, 9.212], [9.141, 2.017, 10.377], [1.64, 9.472, 13.601], [8.179, 0.141, 18.209], [2.602, 5.324, 9.584], [1.096, 4.883, 9.08], [9.859, 3.149, 14.884], [1.241, 6.314, 13.076], [4.187, 0.811, 5.733], [7.568, 8.087, 5.835], [6.368, 3.982, 7.911], [7.666, 4.291, 5.636], [4.063, 9.505, 10.961], [9.73, 7.758, 7.316], [3.073, 10.319, 13.587], [4.166, 2.169, 7.927], [7.234, 0.966, 11.971], [9.373, 4.705, 7.57], [10.254, 1.08, 11.045], [4.174, 9.668, 12.571], [4.068, 8.726, 15.897], [4.89, 8.663, 6.188], [2.789, 7.716, 15.746], [9.11, 7.557, 11.507], [6.026, 5.865, 9.87], [7.705, 7.768, 10.67], [7.114, 0.009, 10.658], [3.679, 10.112, 8.026], [10.27, 10.38, 7.043], [7.517, 0.195, 9.078], [9.988, 9.17, 8.057], [6.169, 7.696, 6.644], [6.127, 0.39, 8.208], [6.332, 7.449, 9.837], [3.979, 3.326, 15.531], [9.416, 6.224, 5.286], [9.2, 7.764, 5.781], [9.772, 3.48, 9.996], [2.652, 4.63, 11.059], [5.542, 3.476, 16.22], [2.372, 6.926, 9.644], [1.456, 8.221, 9.967], [8.571, 9.499, 8.734], [10.389, 3.931, 8.582], [2.485, 9.172, 10.764], [8.445, 1.531, 8.994], [7.975, 2.323, 11.45], [3.891, 4.951, 8.693], [5.105, 8.358, 10.468], [9.216, 4.729, 5.94], [3.746, 9.859, 6.406], [6.428, 7.874, 8.267], [5.076, 3.48, 5.778], [2.205, 9.547, 5.866], [0.645, 10.102, 5.71], [0.906, 2.618, 6.041], [0.977, 9.071, 8.677], [0.717, 1.18, 5.238], [5.247, 3.364, 10.329], [3.995, 2.358, 6.307], [5.842, 6.102, 6.345], [2.51, 2.918, 5.915], [4.596, 0.791, 8.689], [4.345, 0.498, 10.273], [0.59, 2.769, 7.661], [10.373, 3.712, 5.364], [0.031, 7.831, 10.665], [10.183, 8.895, 5.015], [3.405, 4.25, 14.332], [9.748, 9.646, 15.416], [2.94, 3.229, 16.798], [9.621, 4.873, 23.858], [9.235, 3.08, 17.525], [9.697, 9.446, 17.566], [6.944, 0.646, 15.706], [0.872, 0.738, 24.151], [6.121, 8.647, 25.248], [2.617, 3.4, 25.251], [6.121, 10.12, 23.859], [0.836, 8.74, 21.726], [9.599, 2.415, 21.621], [6.12, 2.148, 23.666], [0.81, 6.218, 21.98], [6.132, 6.22, 20.062], [4.369, 2.103, 25.624], [0.871, 2.108, 25.624], [4.336, 3.394, 21.129], [6.108, 2.338, 21.523], [9.621, 3.402, 25.251], [2.622, 10.123, 23.865], [9.627, 7.578, 21.52], [6.118, 3.399, 25.25], [9.595, 3.756, 20.055], [0.871, 7.356, 25.624], [9.624, 8.651, 25.252], [7.994, 10.213, 20.337], [2.621, 2.151, 23.665], [6.34, 8.84, 19.653], [4.371, 0.736, 24.15], [4.368, 5.985, 24.144], [7.846, 4.972, 20.302], [6.124, 7.397, 23.662], [9.684, 8.946, 19.666], [7.867, 2.104, 25.622], [2.693, 7.52, 21.545], [4.36, 6.37, 22.092], [2.598, 2.302, 21.537], [7.872, 7.354, 25.617], [0.87, 5.99, 24.148], [6.027, 7.564, 21.551], [0.867, 4.55, 25.677], [7.901, 6.208, 21.982], [9.678, 0.989, 20.205], [7.776, 3.525, 21.792], [4.369, 4.545, 25.672], [0.789, 4.92, 20.343], [0.908, 0.96, 22.025], [9.627, 2.153, 23.667], [2.622, 8.649, 25.25], [7.916, 8.721, 21.694], [7.993, 8.235, 17.027], [4.784, 1.765, 18.335], [7.901, 0.976, 22.033], [7.869, 4.546, 25.673], [9.081, 6.842, 15.074], [9.623, 10.123, 23.864], [9.577, 6.254, 19.95], [4.416, 2.011, 14.649], [6.12, 4.87, 23.858], [0.85, 10.212, 20.325], [8.26, 3.17, 15.064], [4.372, 7.352, 25.617], [2.62, 7.4, 23.664], [9.632, 7.402, 23.665], [4.399, 1.027, 21.952], [7.87, 5.985, 24.146], [4.275, 5.985, 17.798], [2.618, 4.873, 23.862], [7.871, 0.735, 24.151], [4.373, 9.793, 25.675], [7.869, 9.795, 25.676], [0.873, 9.799, 25.681], [6.46, 2.369, 14.505], [0.922, 3.509, 21.836], [7.529, 5.452, 18.105], [0.277, 7.691, 17.118], [0.434, 4.78, 11.976], [0.675, 0.207, 18.062], [2.321, 7.138, 18.028], [2.459, 1.226, 13.035], [5.989, 3.846, 13.297], [9.412, 5.653, 17.036], [4.348, 8.756, 21.366], [2.104, 3.36, 19.595], [4.268, 3.933, 18.88], [8.18, 0.387, 13.174], [0.854, 2.54, 17.648], [0.058, 0.629, 13.262], [2.478, 0.913, 20.032], [4.181, 8.908, 17.551], [6.513, 3.478, 19.571], [9.167, 5.971, 11.798], [0.885, 5.15, 18.146], [0.573, 7.668, 14.606], [0.109, 1.778, 15.387], [9.265, 8.485, 12.839], [0.136, 4.4, 15.538], [6.424, 0.958, 20.034], [2.347, 8.746, 19.673], [7.636, 9.072, 14.864], [7.127, 2.045, 17.734], [4.394, 10.32, 19.621], [10.225, 3.03, 13.264], [3.695, 10.069, 15.073], [5.557, 8.161, 15.54], [5.875, 1.315, 12.718], [2.542, 6.096, 20.062], [6.163, 7.277, 17.964], [4.203, 3.175, 12.406]]}, "run_times": ["melt and quench of 2 cells with the learned potential PET-MAD, 64 runs (180 atoms): 2,198 to 5,347 s each on 4 vCPUs (AMD EPYC, Intel Xeon).", "r²SCAN relaxation, 127 runs (180 atoms): 214 to 1,680 s each on 16 vCPUs (AMD EPYC, Intel Xeon).", "HSE06 single point, 4 runs (180 atoms): 546 to 1,137 s each on 16 vCPUs (AMD EPYC, Intel Xeon)."]}